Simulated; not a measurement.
{"formula": "Mg2SnGeP4", "space_group": "I-4", "property": "large polarons", "method": {"name": "r²SCAN, by Fröhlich's model and Feynman's solution of it, from the band masses, the Born charges and the vibrations at Γ", "program": "dft", "known_error": "In our tests on six simple semiconductors and halides, the electrons' coupling lay within 20% of the value that follows from measurements in five (listed by Devreese, arXiv:cond-mat/0004497) and was half of it in CuCl (whose measured phonon we took from memory), and holes, edges of d or f bands and compounds of Pb, Bi or Po weren't tested."}, "notes": ["Spin–orbit coupling is left out. Where an edge is made of the levels of Sn, other than s levels, it can change that carrier's mass severalfold, and the other values change with the mass.", "Masses are in electron masses, at the polar phonons' energy from each band edge, and α is the Fröhlich coupling. The model leaves out short-range forces, which can trap a carrier whatever its α.", "Here k is in the reciprocal vectors of the cell that is given.", "The remaining notes are on the crystal's structure and ground state.", "The gap in r²SCAN is typically 20 to 30% too narrow, by our tests."], "structure": {"cell": {"a": 5.828, "c": 11.08}, "sites": [["Mg", "2a", 0, 0, 0], ["Mg", "2c", 0, 0.5, 0.25], ["Sn", "2b", 0, 0, 0.5], ["Ge", "2d", 0, 0.5, 0.75], ["P", "8g", 0.2329, 0.2652, 0.6309]], "relaxed_in": "r²SCAN", "starting_structure": "a calculated one from the Open Quantum Materials Database"}, "values": {"electron_frohlich_coupling": null, "electron_polaron_binding_meV": null, "electron_polaron_mass_m_e": null, "hole_frohlich_coupling": 0.343, "hole_polaron_binding_meV": 16, "hole_polaron_mass_m_e": 0.6, "mean_longitudinal_polar_phonon_meV": 46}, "ground_state": {"method": "r²SCAN", "program": "dft", "energy_above_hull_meV_per_atom": 7, "magnetic_order": "none"}, "notes_on_the_results": {"notes": ["ε∞ is 8.28 and ε₀ is 10.7, and 1/ε∞ − 1/ε₀, as a mean over directions, is 0.0273. The longitudinal polar modes that screen most lie at about 47 meV.", "Electrons, at a point near k = (0.02, 0.14, 1): the conductivity mass is 0.57, and α uses ⟨√m⟩² = 0.48. Summed over the polar modes, α is 0.33, and with a mean phonon of 46 meV the length √(ħ/2mω) is 13.1 Å. The polaron is bound by 15.3 meV, and its mass is 0.60. None of these numbers for the electrons counts as a value, since in r²SCAN another valley at the zone-boundary point k = (0.5, 0.5, 0), or a flat stretch of the band, lies within 0.05 eV of their edge, and the model leaves that out.", "Holes, at Γ: the conductivity mass is 0.56, and α uses ⟨√m⟩² = 0.52. Summed over the polar modes, α is 0.34, and with a mean phonon of 46 meV the length √(ħ/2mω) is 12.6 Å. The polaron is bound by 15.9 meV, and its mass is 0.60. By direction and band, the masses run from about 0.18 to 0.77 or more, so one mass stands for them only roughly.", "Each band within 0.12 eV of an edge is calculated out to 0.4 Å⁻¹ from it, and interpolated smoothly between the calculated directions. The conductivity mass is from the carriers' mean squared speed in those bands, by Boltzmann's weights. Their kT is set to two fifths of the phonons' energy, so that a parabolic band's current would be carried at that energy.", "For the coupling and the range of masses, a band is taken as a parabola in each direction, which understates α and the polaron's mass where it flattens further out. Where it doesn't reach the phonons' energy, the parabola is fitted where it comes nearest to that, and is rough. In the coupling, a split-off band counts by its Boltzmann factor at 300 K, or is left out if it's over 0.04 eV away and flat in some direction. A polaron's mass is the conductivity mass times the factor that Feynman's whole solution gives for the ellipsoid that best fits its band."]}, "run_times": {"this_property": ["r²SCAN DFPT Γ-point phonons, permittivity and Born charges with their ground state (8 atoms, 75 k-points, 672-point k-mesh for the field's response in a reduced basis): 3.6 min on 16 vCPUs (AMD EPYC).", "r²SCAN single point with band energies (8 atoms, 4×4×4 k-mesh, bands at 197 k-points): 14 s on 16 vCPUs (Intel Xeon).", "r²SCAN single point with band energies, 5 runs (8 atoms, 4×4×4 k-mesh): from 8 s (bands at 1 k-point) to 55 s (bands at 169 k-points) on 4 vCPUs, summing to 1.8 min.", "Together these used 69 vCPU-minutes."]}}